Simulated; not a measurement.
{"formula": "Cd4TeSe3", "space_group": "P-43m", "property": "a calculation that gave no result", "of": {"calculation": "a search for hops in a learned potential", "settings": {"ion": "Se", "by": "interstitial"}}, "method": {"name": "a search for hops in a learned potential, for the crystal as relaxed in r²SCAN+rVV10", "program": "UPET 0.3.1, and the DFT code"}, "notes": ["The remaining notes are on the crystal's structure and ground state.", "Without spin–orbit coupling, a narrow gap in r²SCAN+rVV10 of a compound of Sb, Te, Hg or Tl can be too wide as well as too narrow.", "With spin–orbit coupling a gap in r²SCAN+rVV10 is usually too narrow, so it needn't be nearer the real one than the gap without."], "structure": {"cell": {"a": 6.206}, "sites": [["Cd", "4e", 0.2589, 0.2589, 0.2589], ["Te", "1a", 0, 0, 0], ["Se", "3c", 0, 0.5, 0.5]], "relaxed_in": "r²SCAN+rVV10", "starting_structure": "an ordered model of a disordered alloy, made by putting other elements into a structure from the Materials Project or the Crystallography Open Database and relaxing it with the learned potential PET-OMat"}, "ground_state": {"method": "r²SCAN+rVV10", "program": "dft", "energy_above_hull_meV_per_atom": 11, "magnetic_order": "none"}, "notes_on_the_results": {"notes": ["No barrier is given for interstitial Se, since the learned potential PET-MAD lets the extra Se bond to another, as a neutral atom would and an ion wouldn't, so it may have missed the ion's own hops. So DFT had no sound path to calculate. The search ran in the learned potential PET-MAD, in a supercell of 64 atoms that repeats every 12.4 Å, with the crystal's lattice held. The interstitial and its saddles were then relaxed again in a cell of 256 atoms (21.5 Å), whose energies are given. The potential has no notion of charge. The interstitial can rest in several forms. Form A is a pair of Se atoms 2.36 Å apart that share one Se site. Form B, which is 0.16 eV higher, is a pair of Se atoms 2.44 Å apart that share one Se site. Form C, which is 0.32 eV higher, is at (0.10, 0.10, 0.90), with 3 Cd at 2.60 to 2.71 Å and 1 Te at 2.72 Å (1 atom of Te has moved 1.7 Å). Energies are counted from the interstitial's lowest form. The interstitial's lowest hops are one from form A to form A, of 1.46 Å along ⟨110⟩, with its saddle at 0.11 eV; one from form A to form A, in which 3 atoms move together, by 2.13, 1.29 and 1.27 Å, at 0.44 eV; one from form A to form A, in which 3 atoms move together, by 2.16, 1.27 and 1.27 Å, at 0.44 eV; one from form A to form A, in which 3 atoms move together, by 2.21, 1.27 and 1.27 Å, at 0.45 eV; one from form A to form B, in which 2 atoms move together, by 2.00 and 0.82 Å, at 0.48 eV. Of 17 candidate hops, 11 were followed to a saddle, and 5 of those proved to be several hops in a row. As the potential relaxes them, without DFT, the hops that it followed to a saddle cross the crystal in all three directions at 0.44 eV. That figure doesn't count as a value. Every barrier, place, length and energy here, but the perfect crystal's, comes from structures that the learned potential relaxed and DFT didn't. In the supercell the potential has 0.43 eV for the saddle that limits its own easiest path, and on the same structures, with no atom moved, a second potential, PET-OMat, has 0.42 eV."]}, "run_times": {"this_calculation": ["The learned potential PET-MAD, relaxations and nudged elastic bands for an interstitial's hops (65 atoms, at least 11 paths, minima and saddles relaxed again with 257 atoms): 22 min on 16 vCPUs (Intel Xeon)."]}}